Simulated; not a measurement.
{"title": "H₂O breaking the Si–N back bond of (*N)₃SiF, on amorphous Si₃N₄ with 4.3 NH₂ and 4.3 NH per nm², at site 3", "sort": "cleavage of a back bond", "process": "chemical etching, by neutral molecules or atoms in a vacuum, with no ions, light or solvent", "equation": "(*N)₃SiF + H₂O(g) → (*N)₂SiF(OH) + *NH", "notation": "A star marks an atom that is bound to the rest of the solid, a dot a dangling bond, and (g) one molecule or atom in the gas.", "surface": "amorphous Si₃N₄ with 4.3 NH₂ and 4.3 NH per nm². On the reacting Si atom, F took the place of NH₂. The values are those of this slab's site 3 alone, and a glass's other sites can differ widely, even with the same formula.", "molecules": ["H₂O, water"], "series": [{"series": "A molecule breaks one of a surface atom's bonds (the proton's relay: none; the surface: amorphous Si₃N₄ with 4.3 NH₂ and 4.3 NH per nm²; the site: 3; the bond: to *N (a back bond); the atom's end groups: F; the atom's bonds to the solid: 3)", "what_changes": "the etchant", "here": "H₂O"}, {"series": "A molecule breaks one of a surface atom's bonds (the etchant: H₂O; the proton's relay: none; the surface: amorphous Si₃N₄ with 4.3 NH₂ and 4.3 NH per nm²; the site: 3; the bond: to *N (a back bond); the atom's bonds to the solid: 3)", "what_changes": "the atom's end groups", "here": "F"}, {"series": "A molecule breaks one of a surface atom's bonds (the etchant: H₂O; the proton's relay: none; the atom's end groups: F; the atom's bonds to the solid: 3; the kind of bond: one to the solid)", "what_changes": "the surface and its site, and where an atom has unlike bonds the one that breaks", "here": "amorphous Si₃N₄ with 4.3 NH₂ and 4.3 NH per nm²; site 3; (*N)₃SiF; bond to *N (a back bond)"}, {"series": "A molecule breaks one of a surface atom's bonds (the etchant: H₂O; the proton's relay: none; the surface: amorphous Si₃N₄ with 4.3 NH₂ and 4.3 NH per nm²; the site: 3; the atom's end groups at first: F; the kind of bond: one to the solid; the earlier steps' gas: HF)", "what_changes": "the number of earlier steps on that atom", "here": "0, (*N)₃SiF, bond to *N (a back bond)"}], "method": {"slab": "The slab was cut from a glass that learned NEP potentials quenched from the melt, and that r²SCAN+rVV10 relaxed to zero stress. Its lower part is held, and the cut bonds there are capped with H. The learned PET-MAD-S 1.6 annealed both the glass and the slab's top, and r²SCAN+rVV10 then chose among several forms. For this record DFT relaxed all but the 39 held atoms of the slab's 103 (Si₃₁N₄₅H₂₆F), in a periodic cell of 10.73 by 10.87 Å at 87° (1.16 nm²) that is 25 Å high. The cell's sides and the held atoms' places were set beforehand, with our DFT code, another plane-wave PAW code.", "dft": "Plane-wave PAW DFT in VASP 6.6.1, with a cutoff of 500 eV, the Γ point alone, Gaussian smearing of 0.01 eV and a dipole correction. Each gas is one molecule in a box, at the same cutoff. The PAW datasets are VASP's F_GW_new, H_GW, N_GW_new, O_GW_new and Si, whose projectors are applied in real space on slabs. Structures were converged on r²SCAN+rVV10's own forces, to 0.03 eV/Å unless a doubt says otherwise, by our optimiser, in which a learned potential only chooses the next point. Each energy is then a single point from a fresh start, with its total moment held at a whole number. Where a closed shell on a slab had orbitals that polarise easily, or a narrow gap, a start with opposed moments was tried too, and a triplet if that won, if the gap was narrow or, in r²SCAN+rVV10, if one atom had filled and empty levels close together. A molecule with a small gap was tried at other total moments. Other methods began from r²SCAN+rVV10's moments, and on a slab kept an open shell's total. The lowest state is given, and that search can miss a lower one. The values in HSE06-D3(BJ), rev-vdW-DF2 and RPBE are such single points on r²SCAN+rVV10's structures, and not those methods' own minima or saddles. RPBE has no dispersion term, so can put a state that dispersion binds, as it does a large adsorbed molecule, far too high. Short launches in RPBE start each run, seed its spins, and print the charges of r²SCAN+rVV10's orbitals, which they then hold still. Their energies and forces, of which VASP can warn, aren't used. HSE06's exact exchange is on VASP's coarser grid (PRECFOCK = Fast), which by an estimate puts about 1% of such cases off by 0.02 to 0.05 eV, or over 10% of a small value.", "search": "Paths were searched with the potential PET-MAD (PET-MAD-S 1.6, learned from r²SCAN without spin), with D3(BJ) added. From 3 choices of reacting atoms it relaxed 158 poses with the bonds half made, tried to climb from 8 of them to saddles, and drove the bonds from 16 other starts, and found 22 paths, repeats included. 6 of the lowest paths were then tried in DFT. The record gives one that runs downhill from the gas if there is one, and otherwise the lowest, preferring those without side reactions. Each saddle has a negative curvature in DFT, and was followed down on both sides. A lower path, or another reaction altogether, may exist. Any barrier between the gas and the path's start wasn't searched for in DFT. Beside those counts, a second search from 29 new starts, with another learned potential, offered DFT two further paths. The path that is given came from it. The lowest product was also sought by a second search, from new starts. Adsorbed forms were then sought again, by 268 relaxations on PET-MAD, this time also keeping those in which a proton passes to a base. DFT relaxed 1 of the new forms, which gave the adsorbed complex. That further search for adsorbed forms also began on N atoms within 5.8 Å of the reacting atom, as it did in only a few like steps.", "clusters": "A value “on a cluster” is the slab's in HSE06-D3(BJ), plus the named method's less HSE06-D3(BJ)'s on H12FN3OSi3, which is cut from each structure around the reacting atoms, with H on its 10 cut bonds. A gas is its own cluster. Those runs are PySCF's, all-electron and scalar-relativistic (X2C), with density fitting and no counterpoise correction. The functionals are in x2c-TZVPPall with added diffuse functions, and the VV10 and rVV10 terms are evaluated on densities that were converged without them. CCSD(T) is on restricted Hartree–Fock orbitals in x2c-TZVPPall, with a frozen core, and without the empty natural orbitals that MP2 and HSE06 hardly fill. MP2 adds those orbitals and the step to x2c-QZVPPall with diffuse functions, without extrapolating. Whatever the cluster leaves out, such as most of a molecule's binding by dispersion, stays the hybrid's. As a test of the cut, the change from r²SCAN+rVV10 to HSE06-D3(BJ) in the barrier differs by 0.01 eV between cluster and slab, or 0% of that value. In six steps of deposition, ωB97M-V's values on a cluster lay a mean 0.07 eV (6%) from its values on the whole slab in our DFT code, mostly binding more, and 0.19 eV (25%) for one adsorption.", "zero_point_terms": "They are harmonic, from the vibrations of 10 atoms at and around the reacting bonds, with all the others held. DFT's are from central differences of 0.03 Å, which soften the turning of an X–H, so that a free H₂'s or HF's reads up to about 200i cm⁻¹. "}, "known_errors": ["Where 17 saddles from the same search were set against experiments, mostly for small molecules on silicon and metals, r²SCAN+rVV10's energy from the gas was off by 0.38 eV on average (70% of their mean size), and too low in 16. Against seven measured activation energies of eliminations from silanes, halodisilanes and germanes in the gas, r²SCAN+rVV10 with zero-point terms was off by 0.18 eV on average (8%), and missed our mark on the changes between like reactions (0.28 eV off, or about 100% of their mean size). On those molecules ωB97M-V (7%) and CCSD(T) (5%) met our marks. The highest step of one atom's removal didn't predict the measured activation energies of eight whole etches of Si and SiO₂, and missed our mark. Three of those, all by halogens or their atoms, had a stage for which no path to a stable product was found, and the other five were off by 0.8 eV on average (about 80%). These checks, and any counts of repeated searches, are from calculations in our DFT code, another code. The quickest 26 of 28 steps that were searched afresh in both codes had the same sort of outcome, though in one a search found only a part of the path. Their r²SCAN+rVV10 barriers and other energies differed by a mean 0.018 eV (under 2%), and by at most 0.05 eV but for two reaction energies (0.13 and 0.28 eV), whose searches probably found different products. The other 2 weren't compared.", "In a random 44 steps with a whole barrier, a harder search from another seed moved that by a mean 0.04 eV (3%), and lowered no highest saddle by over 0.05 eV, but in two it found only a barrier 0.3 or 0.5 eV (5 or 48%) higher. Of eight with a partial or stray path, it lowered one by 1.05 eV (75% of those barriers' mean). Of 11 with no barrier, it gave a saddle in one. ", "Energies are electronic ones, extrapolated to no smearing, with no zero-point, thermal or entropy terms and no spin–orbit coupling. They hold for this slab and coverage, and the slab's size wasn't varied for this case.", "A lower adsorbed form may still lie nearby. "], "doubts": ["This is one patch of 1.2 nm² of one glass, whose sites differ from each other and from other patches'. Its top has tetrahedra that share an edge, which may be unusually reactive.", "Some of these results are doubtful; see the notes after them."], "reacting_bonds": {"mechanism_searched": "The reacting Si atom gains OH, and the N atom from which it parts gains H.", "site_and_mechanism": "directly", "bonds_to_form": ["Si63–O104", "N53–H105"], "bonds_to_break": ["O104–H105", "Si63–N53"]}, "outcome": "One saddle was found on the path.", "values": [{"quantity": "barrier"}, {"quantity": "saddle's energy from the gas"}, {"quantity": "reverse barrier"}, {"quantity": "adsorption energy", "definition": "The energy of the adsorbed complex less that of the reactants apart. It's negative where the gas binds, before it reacts. Only places near the reacting sites were searched.", "eV": {"r²SCAN+rVV10": -0.72, "CCSD(T) on a cluster": -0.67, "HSE06-D3(BJ)": -0.68, "rev-vdW-DF2": -0.66, "RPBE": -0.22, "ωB97M-V on a cluster": -0.67}, "agreement": "The slab's 3 methods with dispersion agree on the sign, and span 0.06 eV, or 8% of r²SCAN+rVV10's value. RPBE, without dispersion, has the same sign as r²SCAN+rVV10.", "zero_point_term_to_add_eV": {"r²SCAN+rVV10": 0.11}}, {"quantity": "reaction energy", "definition": "The energy of the path's end less that of the reactants apart. It's negative where the step releases energy. The product is the minimum in which this path ends, and may not be the lowest.", "eV": {"r²SCAN+rVV10": -0.78, "CCSD(T) on a cluster": -0.64, "HSE06-D3(BJ)": -0.64, "rev-vdW-DF2": -0.63, "RPBE": -0.05, "ωB97M-V on a cluster": -0.69}, "agreement": "The slab's 3 methods with dispersion agree on the sign, and span 0.15 eV, or 19% of r²SCAN+rVV10's value. RPBE, without dispersion, has the same sign as r²SCAN+rVV10.", "zero_point_term_to_add_eV": {"r²SCAN+rVV10": 0.11}}], "notes": ["A separate search over sites and conformers found no product of this equation alone that lies more than 0.05 eV below this path's."], "states": {"about": "All of these are r²SCAN+rVV10's, unless a key names another method. An atom's number is its place in the cell, and a bonded neighbour is any atom within about 1.3 times the sum of the covalent radii, which at a saddle can be a mere contact. Energies count from the surface before the step, with any arriving gas far away. An imaginary wavenumber is from DFT's curvature along a direction that the optimiser's model gave, so its size is roughly a lower limit. Stiff vibrations are the harmonic ones above 1300 cm⁻¹, of the atoms around the reacting bonds alone. A slab's gap and edges are those of the whole thin slab at its k-points, surface states and underside included, so they aren't the material's own. Where a molecule has no bound empty level, its LUMO is a state of its box. The dipole is the whole cell's, and is positive where its positive end is on top. Bader's charges are from VASP's smooth valence density, in basins that critic2 found, and in tests lay up to 0.23 e from those of our DFT code (about 6% of Si's, and 10% of H's). ", "in_order": [{"state": "the surface before the step", "is": "a minimum", "lengths_Å": {"Si63–N53": 1.74}, "bonded_neighbours_Å": {"N53": "Si63 1.74, Si47 1.75, Si61 1.80", "Si63": "F103 1.61, N53 1.74, N66 1.74, N45 1.75"}, "bader_charges_e": {"N53": -2.3, "Si63": 3.13}, "gap_eV": {"r²SCAN+rVV10": 3.86, "HSE06-D3(BJ)": 4.51}, "band_edges_from_the_vacuum_eV": {"r²SCAN+rVV10": {"highest_filled": -4.72, "lowest_empty": -0.86}, "HSE06-D3(BJ)": {"highest_filled": -5.37, "lowest_empty": -0.86}}, "dipole_e_Å": 0.34}, {"state": "the arriving gas", "is": "a molecule of H₂O", "lengths_Å": {"O104–H105": 0.96}, "stiff_vibrations_per_cm": [1629, 3778, 3882], "bonded_neighbours_Å": {"O104": "H105 0.96, H106 0.96", "H105": "O104 0.96"}, "bader_charges_e": {"O104": -1.25, "H105": 0.62}, "homo_lumo_gap_eV": {"r²SCAN+rVV10": 7.19, "HSE06-D3(BJ)": 7.95}}, {"state": "the adsorbed complex", "is": "a minimum off the path, the lowest that was found with the gas whole, which may lie at another site", "energy_eV": -0.72, "lengths_Å": {"O104–H105": 0.98, "H105–N72": 1.96, "H106–N68": 2.1}, "stiff_vibrations_per_cm": [1678, 3426, 3635], "bonded_neighbours_Å": {"N68": "H87 1.02, Si62 1.72, Si46 1.73", "N72": "H90 1.01, Si69 1.75, Si59 1.77", "O104": "H106 0.97, H105 0.98", "H105": "O104 0.98", "H106": "O104 0.97"}, "bader_charges_e": {"N68": -1.97, "N72": -1.95, "O104": -1.32, "H105": 0.65, "H106": 0.62, "sum over the atoms from the gas": -0.05}, "gap_eV": {"r²SCAN+rVV10": 3.99, "HSE06-D3(BJ)": 4.78}, "dipole_e_Å": 0.01}, {"state": "the path's start", "is": "a minimum", "energy_eV": -0.46, "lengths_Å": {"Si63–O104": 4.17, "N53–H105": 3.39, "O104–H105": 0.97, "Si63–N53": 1.74}}, {"state": "the saddle", "is": "a saddle", "energy_eV": 1.51, "lengths_Å": {"Si63–O104": 1.83, "N53–H105": 1.5, "O104–H105": 1.09, "Si63–N53": 2.1}, "angles_deg": {"H105–O104–Si63": 87, "N53–Si63–O104": 74, "O104–H105–N53": 131, "Si63–N53–H105": 68}, "imaginary_wavenumber_per_cm": 661, "stiff_vibrations_per_cm": [1427, 2145, 3725], "bonded_neighbours_Å": {"N53": "Si47 1.74, Si61 1.80, Si63 2.10", "Si63": "F103 1.68, N66 1.74, N45 1.77, N53 2.10, O104 1.83", "O104": "H106 0.97, H105 1.09, Si63 1.83", "H105": "O104 1.09"}, "bader_charges_e": {"N53": -2.17, "Si63": 3.12, "O104": -1.39, "H105": 0.62, "sum over the atoms from the gas": -0.1}, "gap_eV": {"r²SCAN+rVV10": 3.69, "HSE06-D3(BJ)": 4.38}, "dipole_e_Å": 0.4}, {"state": "the path's end", "is": "a minimum", "energy_eV": -0.78, "lengths_Å": {"Si63–O104": 1.63, "N53–H105": 1.02, "O104–H105": 3.36, "Si63–N53": 3.05}, "stiff_vibrations_per_cm": [3492, 3652], "bonded_neighbours_Å": {"N53": "H105 1.02, Si47 1.72, Si61 1.74", "Si63": "F103 1.62, O104 1.63, N66 1.74, N45 1.77", "O104": "H106 0.97, Si63 1.63", "H105": "N53 1.02"}, "bader_charges_e": {"N53": -1.97, "Si63": 3.16, "O104": -1.47, "H105": 0.44, "sum over the atoms from the gas": -0.38}, "gap_eV": {"r²SCAN+rVV10": 4.02, "HSE06-D3(BJ)": 4.71}, "dipole_e_Å": 0.16}]}, "structures": {"about": "Positions in Å of the reacting groups and the atoms that hold them, with the vacuum along +z. The minima and saddles are r²SCAN+rVV10's. The slab is periodic in its plane, so two bonded atoms may be printed a cell apart.", "the path's start": "N45 13.03 5.35 11.29; Si47 10.04 5.76 11.45; N53 10.52 4.12 11.83; Si61 9.43 2.76 12.28; Si63 12.17 4.24 12.33; N66 12.96 2.71 12.58; F103 12.16 4.92 13.80; O104 10.11 6.39 15.25; H105 9.72 6.22 14.37; H106 10.95 5.92 15.18", "the saddle": "N45 13.01 5.37 11.26; Si47 10.06 5.74 11.45; N53 10.53 4.15 11.99; Si61 9.44 2.76 12.30; Si63 12.51 4.37 12.64; N66 12.99 2.70 12.65; F103 13.74 4.94 13.63; O104 11.44 4.89 14.04; H105 10.60 4.72 13.38; H106 11.60 5.82 14.27", "the path's end": "N45 13.15 5.39 11.43; Si47 10.04 5.73 11.43; N53 10.30 4.04 11.61; Si61 9.36 2.73 12.26; Si63 12.99 4.52 12.96; N66 13.08 2.80 12.73; F103 14.30 4.88 13.83; O104 11.79 5.04 13.93; H105 10.99 3.68 10.97; H106 11.37 5.84 13.60"}, "notes_on_the_results": {"doubts": ["Another proposed path, which might be lower, came to nothing in DFT. The path has a hump, at which no saddle was found."]}, "run_times": ["search for the lowest product with the learned potential PET-MAD and D3(BJ) (106 atoms): 654 s on 16 vCPUs (AMD EPYC).", "search for the step's paths with the learned potential PET-MAD and D3(BJ) (106 atoms): 3,505 s on 16 vCPUs (AMD EPYC).", "starts for a second search with the learned potential PET-MAD and D3(BJ) (106 atoms): 441 s on 8 vCPUs (AMD EPYC).", "searches for saddles and their ends with a learned potential, and not DFT (106 atoms): 34 s on one shared H100.", "single points on a second search's paths with the learned potential PET-MAD and D3(BJ) (106 atoms): 120 s on 4 vCPUs (AMD EPYC).", "first guesses at the step's saddles with the learned potential PET-MAD and D3(BJ) (106 atoms): 368 s on 16 vCPUs (AMD EPYC).", "relaxations with a learned potential, and not DFT (106 atoms): 55 s on one shared H100.", "checks of the proposed structures with the learned potential PET-MAD and D3(BJ) (106 atoms): 27 s on 8 vCPUs (AMD EPYC).", "search for adsorbed complexes with the learned potential PET-MAD and D3(BJ), 2 runs (106 atoms): 581 to 706 s each on 16 vCPUs (AMD EPYC).", "single points of a molecule or a capped cluster in HSE06-D3(BJ), ωB97M-V, r²SCAN+rVV10, in a triple-zeta basis, in PySCF, 5 runs (3 to 20 atoms): 12 to 161 s each on 8 vCPUs (AMD EPYC, Intel Xeon).", "CCSD(T) of a molecule or a capped cluster in a triple-zeta basis, with MP2 in a quadruple-zeta one, in PySCF, 4 runs (17 to 20 atoms): 312 to 531 s each on 16 vCPUs (AMD EPYC, Intel Xeon).", "CCSD(T) of a molecule or a capped cluster in a triple-zeta basis, with MP2 in a quadruple-zeta one, in PySCF (3 atoms): 6 s on 8 vCPUs (AMD EPYC)."]}